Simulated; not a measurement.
{"formula": "Ce4Sb3", "space_group": "I-43d", "property": "a calculation that gave no result", "of": {"calculation": "small strains"}, "method": {"name": "small strains, for the crystal as relaxed in r²SCAN+rVV10", "program": "The DFT code for the ground state"}, "notes": ["The remaining notes are on the crystal's structure and ground state.", "r²SCAN leaves the 4f electron of trivalent Ce at the Fermi level, which can make an insulator a metal. A partly filled 4f shell has several states in r²SCAN, and a calculation can end in one that is up to 0.1 eV per atom above the lowest.", "r²SCAN+rVV10 can give a metal moments that are too large, or that the real one lacks, and can choose the wrong order."], "caution": "The crystal's structure or ground state is in some doubt; see the notes after the results.", "structure": {"cell": {"a": 9.579}, "sites": [["Ce", "16c", 0.0721, 0.0721, 0.0721], ["Sb", "12a", 0.375, 0, 0.25]], "relaxed_in": "r²SCAN+rVV10", "starting_structure": "a calculated one from the Materials Project"}, "ground_state": {"method": "r²SCAN+rVV10", "program": "dft", "energy_above_hull_meV_per_atom": 0, "magnetic_order": "ferromagnetic", "kind_of_order_is_decided_in_this_method": false}, "notes_on_the_results": {"notes": ["A strained cell's electrons did not reach self-consistency.", "The remaining notes are on the crystal's structure and ground state.", "The magnetic order is undecided, since the states that were compared may fill their orbitals differently."]}, "run_times": {"this_calculation": ["r²SCAN+rVV10 relaxation in a fixed cell for the elastic constants, with its SCF unconverged, 7 runs (14 atoms, 8×8×8 k-mesh, spin-polarised): 20 to 70 min each on 16 vCPUs (AMD EPYC), summing to 4.0 h.", "r²SCAN+rVV10 relaxation in a fixed cell for the elastic constants (14 atoms, 8×8×8 k-mesh, spin-polarised, 4 steps): 70 min on 16 vCPUs (AMD EPYC).", "Together these used 83 vCPU-hours."]}}